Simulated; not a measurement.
{"material": "an amorphous solid of 5.0% Ga, 20.0% Ge, 75.0% Se by atoms", "nominal_atomic_percent": {"Ga": 5.0, "Ge": 20.0, "Se": 75.0}, "how_its_cells_were_made": "A learned potential (a NEP) cooled 6 melts of about 100 atoms (starting temperature 1200 K) at 0.7 K/ps, under 0.3 GPa, and another, PET-MAD, annealed them. VASP, in r²SCAN+rVV10 without spin, then relaxed each glass's atoms and volume at 0 K. The melts were cooled under a load, which was chosen to bring six trial glasses near their measured densities. So fast a quench leaves more disorder than a real glass has, and the composition may really crystallise or unmix.", "cell": "Number 2 of 6. One cell's values scatter about the glass's.", "atoms_in_the_cell": {"Ga": 6, "Ge": 20, "Se": 76}, "structure": {"method": "A learned potential's quench, last relaxed in r²SCAN+rVV10 by our DFT code.", "cubic_cell_side_angstrom": 14.624, "positions_angstrom": {"Ga": [[7.01, 9.78, 6.01], [3.5, 10.37, 6.75], [8.54, 3.08, 7.68], [8.64, 12.03, 8.27], [5.94, 4.7, 7.47], [6.69, 3.31, 10.9]], "Ge": [[6.39, 3.47, 4.63], [10.21, 8.56, 4.93], [13.77, 10.91, 9.98], [10.0, 2.16, 10.92], [6.24, 13.27, 2.3], [0.03, 12.38, 2.53], [4.83, 9.44, 12.47], [3.89, 3.75, 10.24], [7.35, 8.21, 14.55], [14.33, 3.02, 5.5], [13.38, 0.94, 2.9], [13.06, 7.45, 0.16], [11.07, 9.26, 7.77], [8.04, 0.54, 3.88], [3.2, 11.52, 3.41], [2.61, 9.66, 9.64], [10.94, 13.22, 10.74], [10.92, 1.99, 5.36], [0.52, 4.75, 14.1], [11.71, 4.76, 12.84]], "Se": [[12.94, 8.86, 9.12], [3.35, 5.0, 3.26], [1.71, 8.93, 7.63], [1.61, 3.23, 6.9], [0.42, 14.52, 11.36], [7.97, 7.89, 12.28], [12.46, 11.74, 11.8], [1.73, 8.04, 14.34], [8.15, 8.91, 4.0], [2.11, 9.43, 2.93], [6.34, 2.32, 6.75], [5.12, 1.79, 9.84], [7.89, 6.41, 1.37], [6.53, 5.69, 5.37], [7.35, 8.56, 8.08], [11.32, 2.09, 3.02], [0.95, 5.25, 7.98], [0.95, 10.16, 11.28], [14.04, 5.71, 1.39], [1.56, 3.32, 10.58], [2.84, 12.34, 5.54], [10.44, 4.14, 0.12], [11.58, 10.55, 1.22], [4.87, 8.86, 5.57], [10.88, 4.37, 10.67], [1.83, 1.53, 12.14], [3.91, 5.36, 8.46], [13.33, 5.16, 5.39], [8.63, 13.43, 2.37], [10.5, 7.17, 6.83], [5.75, 14.57, 4.24], [7.06, 9.99, 11.76], [9.96, 4.02, 6.04], [9.08, 9.74, 9.14], [2.2, 13.06, 1.9], [13.56, 13.61, 4.22], [12.9, 1.45, 6.57], [8.18, 2.21, 12.39], [10.0, 10.72, 14.1], [1.46, 6.41, 12.67], [3.92, 8.03, 10.79], [5.08, 4.67, 12.06], [4.36, 0.13, 13.74], [14.39, 9.36, 14.42], [4.06, 11.4, 8.94], [10.96, 12.76, 8.44], [7.72, 4.81, 9.18], [11.72, 7.34, 3.5], [5.42, 11.08, 2.64], [4.98, 8.22, 14.51], [7.33, 13.12, 9.98], [11.01, 8.12, 1.42], [13.24, 5.16, 7.74], [9.46, 0.15, 5.75], [14.62, 10.22, 3.56], [11.23, 10.55, 5.81], [9.53, 1.27, 8.82], [4.2, 2.9, 3.84], [14.52, 12.58, 8.4], [13.37, 12.77, 0.52], [12.2, 7.06, 12.63], [1.7, 13.39, 9.62], [8.03, 2.75, 3.03], [8.78, 12.99, 11.78], [0.53, 2.44, 3.36], [7.34, 12.11, 6.34], [7.98, 10.45, 0.62], [3.74, 4.97, 0.96], [3.6, 11.32, 13.26], [4.31, 13.18, 11.99], [11.7, 0.65, 11.7], [13.59, 3.32, 13.04], [8.24, 4.78, 14.27], [13.73, 0.47, 0.58], [6.4, 14.36, 0.17], [2.25, 3.3, 0.21]]}}, "density": {"method": "The volume that VASP's r²SCAN+rVV10 gave after the learned potential's quench.", "known_error": "It was about 4% under the measured density in 32 chalcogenide glasses and films.", "g_per_cm3": 4.18}, "thermal_conductivity": {"method": "Calculated by the harmonic theory of Allen and Feldman, in r²SCAN+rVV10 without spin, by our plane-wave PAW DFT code. That relaxed the cell's atoms again at its volume, to 0.003 eV/Å, and found its force constants by perturbation theory, at 420 eV and Γ. They were interpolated to 4×4×4 wavevectors. The long-ranged forces of the Born charges are left out in this cell, where the filled and empty levels at that k-point, which may be a defect's, lie within 0.5 eV, and the levels there are smeared by 0.05 eV. A mode's diffusivity sums its couplings to the others by the heat flux, and we gave that sum's delta function a Gaussian's standard deviation of 0.4 meV, which is four spacings of the lower half of the modes. The modes have Bose–Einstein statistics, and the structure is frozen at every temperature. Anharmonicity, the long free paths of sound waves, any electrons' heat and a film's interfaces are left out.", "known_error": "It usually reads low, and it failed its check on changes. For about 35 chalcogenide glasses and films at room temperature, it gave a median of about 0.75 of the measured value, and 0.6 to 1.15 for eight in ten. Most bulk selenides read about 0.7, as did Ge₂Sb₂Te₅, the best-measured film, while one laboratory's films and two Te-rich glasses mostly read high. It followed the changes among bulk Ge–Ga–Se glasses, but among like tellurides it did worse than assuming none. Other temperatures are unchecked, and many such glasses soften or crystallise below 600 K.", "at_300_k_w_per_m_k": 0.138, "along_x_y_and_z_at_300_k_w_per_m_k": [0.182, 0.103, 0.128], "by_temperature_w_per_m_k": {"100 K": 0.124, "150 K": 0.131, "200 K": 0.135, "250 K": 0.137, "300 K": 0.138, "400 K": 0.139, "500 K": 0.139, "600 K": 0.14}}, "run_times": ["r²SCAN+rVV10 relaxation, perturbation theory and Allen–Feldman sums in our DFT code (102 atoms): 3,832 s on 16 vCPUs (AMD EPYC)."]}